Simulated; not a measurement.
{"formula": "BaSrRhCu", "space_group": "R3m", "property": "relaxed structure and formation energy", "method": {"name": "r²SCAN+rVV10", "program": "dft", "known_error": "On layered crystals in our tests, it missed measured formation enthalpies by 0.08 eV per atom and volumes by 1.9% on average. Its competing phases and elements may have used one too. Put on one zero, their energies agreed within 0.13 meV per atom in nine of ten, but about one magnetic run in fifty ended in another state."}, "notes": ["A learned potential took the relaxation's first steps, and DFT finished it. No distortion of lower symmetry was looked for, except any that an order of spins or orbitals brings, so the crystal may be unstable against one.", "The hull is built from a list of measured and predicted phases of these elements, in the same method. Most of those were relaxed by a learned potential and then loosely by DFT, which in a few left the potential's cell as it was.", "In our tests the cohesive energies of 22 transition metals missed by 0.4 eV per atom on average, and a compound carries its elements' errors in proportion.", "The states at the Fermi level are averaged over about 0.1 eV.", "Our list of phases has no other structure of this formula, so none was compared."], "structure": {"cell": {"a": 4.302, "c": 24.22}, "sites": [["Ba", "3a", 0, 0, 0], ["Sr", "3a", 0, 0, 0.1649], ["Rh", "3a", 0, 0, 0.7509], ["Cu", "3a", 0, 0, 0.4198]], "relaxed_in": "r²SCAN+rVV10", "before_relaxation": {"source": "a calculated one from the Alexandria database", "space_group": "R3m", "cell": {"a": 4.389, "c": 24.187}, "sites": [["Ba", "3a", 0, 0, 0], ["Sr", "3a", 0, 0, 0.165], ["Rh", "3a", 0, 0, 0.7521], ["Cu", "3a", 0, 0, 0.4204]]}}, "values": {"formation_energy_eV_per_atom": -0.177, "energy_above_hull_meV_per_atom": 0, "cohesive_energy_eV_per_atom": 3.71, "band_gap_eV": 0.0, "states_at_fermi_level_per_eV_per_atom": 0.41, "unenhanced_sommerfeld_coefficient_mJ_per_K2_per_mol_of_atoms": 0.96, "density_g_per_cm3": 5.02, "volume_Å3_per_atom": 32.35, "magnetic_order": "none", "dimensions_of_bonding": 2, "is_polar": true, "nearest_neighbours_Å": {"Rh–Cu": 2.48, "Sr–Cu": 3.13, "Ba–Rh": 3.22}, "neighbours": {"Ba": "3 Rh at 3.22 Å and 3 Cu at 3.25 Å", "Sr": "3 Cu at 3.13 Å and 3 Rh at 3.16 Å", "Rh": "3 Cu at 2.48 Å, 3 Sr at 3.16 Å and 3 Ba at 3.22 Å", "Cu": "3 Rh at 2.48 Å, 3 Sr at 3.13 Å and 3 Ba at 3.25 Å"}, "shortest_distances_of_other_pairs_Å": {"Ba–Sr": 4.0}, "lowest_mixture_of_other_formulas": [{"formula": "Sr2RhCu", "space_group": "R3m", "share_of_atoms": 0.381, "formation_energy_eV_per_atom": -0.179, "structure_is_from": "OQMD"}, {"formula": "Ba3Rh", "space_group": "C2/m", "share_of_atoms": 0.333, "formation_energy_eV_per_atom": -0.191, "structure_is_by_analogy": true}, {"formula": "SrRhCu4", "space_group": "Cmmm", "share_of_atoms": 0.214, "formation_energy_eV_per_atom": -0.129, "structure_is_from": "our own calculations"}, {"formula": "Sr2Rh3Cu", "space_group": "R-3m", "share_of_atoms": 0.071, "formation_energy_eV_per_atom": -0.236, "structure_is_from": "Alexandria"}], "energy_above_that_mixture_meV_per_atom": -1}, "notes_on_the_results": {"notes": ["The strongest bonds, judged by their lengths, form layers, and the shortest contact between those is Ba–Sr at 4.78 Å.", "The formation energy is relative to bcc Ba, fcc Sr (ferromagnetic in r²SCAN+rVV10, unlike the real metal; the moments lower that metal by about 8 meV per Sr atom), fcc Rh and fcc Cu.", "No lower state came from starting with parallel or opposed spins. The first, coarse run had moments, which died in the relaxation."]}, "run_times": {"relaxation_and_ground_state": ["The learned potential PET-MAD, first guess at the structure, which DFT may not use (4 atoms): 9 s on 4 vCPUs (AMD EPYC).", "r²SCAN+rVV10 single point, 6 runs: from 8 s (4 atoms, 256 k-points, light settings) to 30 s (8 atoms, 128 k-points, spin-polarised, light settings) on 4 vCPUs (AMD EPYC), summing to 1.9 min.", "r²SCAN+rVV10 single point, 2 runs (8 atoms, 128 k-points, spin-polarised, light settings): 13 to 14 s each on 16 vCPUs (AMD EPYC).", "r²SCAN+rVV10 relaxation, 2 runs (4 atoms): 18 s (338 k-points, spin-polarised, 6 steps) and 24 s (2,048 k-points, 4 steps) on 16 vCPUs (AMD EPYC).", "r²SCAN+rVV10 single point with band energies (4 atoms, 392 k-points, bands at 180 k-points): 29 s on 4 vCPUs (AMD EPYC).", "Together these used 29 vCPU-minutes."]}}